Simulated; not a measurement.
{"series": "Ge in place of As at the dislocations of GaAs", "what_changes": "the dislocation", "about": "These values are gathered from the members' own records, and the series may have further members that aren't given here. A pair of members is compared in the methods that have both. The methods disagree on it if two put it in opposite orders, each by more than any stated margin, and it's otherwise too close to tell if one is within that margin. Signs are counted likewise. A percentage is null where the mean size is within the margin. Agreement between methods doesn't show that they're right.", "quantities": [{"quantity": "the binding energy at the best place found, with the Fermi level at mid-gap unless a note says otherwise, in eV (positive for attraction)", "methods_and_checks": ["Plane-wave PAW DFT, on periodic arrays of dislocations 1 to 4 nm apart. r²SCAN relaxed the structures, and the other methods are single points. This kind of calculation missed its small check against measurements. In Si, r²SCAN binds neutral O 44% and neutral B 90% more strongly than measured, and neutral Au 53% more weakly, though measurements average over sites. A weaker check of sites, mostly against images of nitride alloys, passed with 9 of 10: in eight cases in GaN, AlN and diamond (four from one experiment) r²SCAN puts the solute on the observed side of the core, as its size alone would, and in GaN it picks the dislocation that gathers more Al, but not the one that gathers more Mg. Binding energies in other hosts, and the charge levels, are unchecked."], "members": [{"member": "30° Shockley partial (As core)", "note": "Its charge is −1 at the core and −1 in the perfect crystal. Its record lists doubts.", "r²SCAN": 0.61, "HSE06": 0.64, "dielectric-dependent r²SCAN hybrid": 0.64}, {"member": "30° Shockley partial (Ga core)", "note": "Its charge is +1 at the core and −1 in the perfect crystal. Its record lists doubts.", "r²SCAN": -0.02, "HSE06": 0.07, "dielectric-dependent r²SCAN hybrid": 0.01}, {"member": "90° Shockley partial (As core; double period)", "note": "Its charge is −1 at the core and −1 in the perfect crystal. Its record lists doubts.", "r²SCAN": 0.9, "HSE06": 0.95, "dielectric-dependent r²SCAN hybrid": 0.94}, {"member": "90° Shockley partial (Ga core; double period)", "note": "Its charge is +1 at the core and −1 in the perfect crystal. Its record lists doubts.", "r²SCAN": 0.15, "HSE06": 0.27, "dielectric-dependent r²SCAN hybrid": 0.16}, {"member": "Frank partial of vacancy type (As core)", "note": "Its charge is +1 at the core and −1 in the perfect crystal. Its Fermi level is 58% of the way up the gap. Its record lists doubts.", "r²SCAN": 0.83, "HSE06": 0.89, "dielectric-dependent r²SCAN hybrid": 0.8}, {"member": "Frank partial of vacancy type (Ga core)", "note": "Its charge is −1 at the core and −1 in the perfect crystal. Its record lists doubts.", "r²SCAN": 0.34, "HSE06": 0.38, "dielectric-dependent r²SCAN hybrid": 0.36}, {"member": "Lomer edge dislocation (As core)", "note": "Its charge is −1 at the core and −1 in the perfect crystal. Its Fermi level is 47% of the way up the gap. In r²SCAN the clean cell would itself take up charge at that Fermi level, so the neutral line isn't the true reference there. Its record lists other doubts."}, {"member": "Lomer edge dislocation (Ga core)", "note": "Its charge is −1 at the core and −1 in the perfect crystal. Its Fermi level is 47% of the way up the gap. In r²SCAN the clean cell would itself take up charge at that Fermi level, so the neutral line isn't the true reference there. Its record lists other doubts.", "r²SCAN": 0.27, "HSE06": 0.31, "dielectric-dependent r²SCAN hybrid": 0.27}, {"member": "perfect screw dislocation (glide set)", "note": "Its charge is −1 at the core and −1 in the perfect crystal.", "r²SCAN": 0.51, "HSE06": 0.55, "dielectric-dependent r²SCAN hybrid": 0.54}, {"member": "perfect 60° dislocation (As core)", "note": "Its charge is +1 at the core and −1 in the perfect crystal. Its record lists doubts.", "r²SCAN": 0.64, "HSE06": 0.76, "dielectric-dependent r²SCAN hybrid": 0.68}, {"member": "perfect 60° dislocation (Ga core)", "note": "Its charge is −1 at the core and −1 in the perfect crystal. Its record lists doubts.", "r²SCAN": 0.48, "HSE06": 0.53, "dielectric-dependent r²SCAN hybrid": 0.5}]}]}